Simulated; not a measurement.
{"formula": "Cu2CdGeTe2S2", "space_group": "C2", "property": "point defect", "of": {"defect": "Er on Cd's site"}, "method": {"name": "HSE06 supercell at one k-point, with the atoms held where r²SCAN left them after a search in PBEsol, and corrected for its size, with the 4f electrons of Er held in the core, as many as Er³⁺ has", "program": "VASP 6.6.1, with our DFT code for the band gap and the permittivities, and pydefect 0.10.1 for the correction", "known_error": "This sort of defect wasn't checked systematically, but donors' levels deeper than 0.1 eV were 0.3 eV from measured ones on average, and anion vacancies' 0.5 eV; any level at which the 4f shell of Er gains or loses an electron is missing, and so is any charge that needs one."}, "notes": ["This Er has its usual valence at a charge of +1, so at −1 the last electrons may be trapped on the host's atoms beside it. Only the nearest neighbours are listed, so longer bonds may be left out.", "The remaining notes are on the crystal's structure and ground state.", "r²SCAN puts Cu's and Ag's filled d levels too high, so such a compound's gap is typically 0.6 to 1.1 eV too narrow, and can close."], "caution": "Some of these results are doubtful; see the notes after them.", "structure": {"cell": {"a": 12.505, "b": 5.831, "c": 5.839, "beta": 116.08}, "sites": [["Cu", "4c", 0.2502, 0, 0.3031], ["Cd", "2a", 0, 0.479, 0], ["Ge", "2b", 0, 0.0397, 0.5], ["Te", "4c", 0.142, 0.7794, 0.8721], ["S", "4c", 0.1306, 0.2427, 0.3984]], "relaxed_in": "r²SCAN", "starting_structure": "a calculated one from the Open Quantum Materials Database"}, "values": {"host_band_gap_eV": 1.04, "stable_charges": null, "transition_levels": [{"charges": "+1/-1", "above_valence_band_eV": null, "below_conduction_band_eV": null}]}, "ground_state": {"method": "r²SCAN", "program": "our DFT code", "energy_above_hull_meV_per_atom": 41, "magnetic_order": "none"}, "notes_on_the_results": {"notes": ["Charges from +1 to −1 were calculated, in a supercell of 48 atoms whose images lie 10.8 Å apart. There, at one mean-value k-point, away from Γ, VASP relaxed twelve defect structures with PBEsol, and then, with r²SCAN, the best at each charge that the defect held. A relaxation stops, often at its first step in the second functional, once it is predicted to gain under 4 meV more in the first or 8 meV in the second, and that gain is counted. One that runs out of steps may have up to 50 meV left. The size correction (after Kumagai and Oba) uses a static permittivity of 12.1 to 13.6 by axis, from our DFT code's perturbation theory with r²SCAN. That functional gives this crystal a direct gap of only 0.41 eV, so the permittivity is a rough one, from a coarse k-mesh that avoids the points of high symmetry.", "VASP then ran HSE06 on three of the defect's structures and on the perfect cell, with the atoms held. Those are the states that were stable in r²SCAN or might become so, and the hybrid hasn't tested any other charge. The valence-band top is the perfect cell's highest level, moved by r²SCAN's step from its k-point to the true top, and the gap of 1.0 eV is HSE06's by our DFT code. These values leave out spin–orbit coupling, which narrows the ground state's gap by 0.05 eV.", "As the Fermi level rises through the gap, the defect's charge seems to go from +1 to −1. (+1/−1) isn't settled: at a charge of 0, not every starting structure settled in the search for a distortion that traps its electron. Whatever that state's energy, the charges +1 and −1 cross 1.02 eV above the valence-band top and 0.03 eV below the conduction-band bottom, so the donor level is at least that deep. The charge of −1 may not be stable at all, since the state at a charge of 0 may lie lower.", "Counting from the valence-band top, the study from r²SCAN's energies, in the same gap, has (+1/−1) at 0.95 eV.", "At a charge of +1, it has 2 S at 2.57 to 2.63 Å and 2 Te at 2.94 to 3.25 Å, where Cd had 2 S at 2.58 Å and 2 Te at 2.82 Å, and lies 0.9 Å off the site. At a charge of −1, it has 2 S at 2.47 to 2.66 Å, 1 Ge at 2.90 Å and 2 Te at 3.01 to 3.17 Å, where Cd had 2 S at 2.58 Å and 2 Te at 2.82 Å, and lies 0.8 Å off the site, and one S atom has moved 0.7 Å off its site.", "The 4f electrons of Er are held in the core, so any band edge, level or trapping that they would bring is left out. Not every starting structure settled in the search for a distortion that traps an electron at a charge of +1, so a lower state at a charge of 0 may have been missed.", "These further numbers aren't settled. By HSE06's own states, at +1, 0 and −1, (+1/0) lies 0.18 eV inside the conduction band."]}, "run_times": {"this_property": ["Our DFT code, r²SCAN single point (8 atoms, 48 k-points): 9 s on 4 vCPUs (AMD EPYC).", "Our DFT code, HSE06 single point with band energies (8 atoms, 75 k-points, bands at 1 k-point): 76 s on 16 vCPUs (AMD EPYC).", "Our DFT code, r²SCAN single point with band energies (8 atoms, 5×5×5 k-mesh, bands at 4 k-points): 16 s on 4 vCPUs (AMD EPYC).", "Our DFT code, r²SCAN DFPT permittivity and Born charges with their ground state (8 atoms, 48 k-points): 2.9 min on 16 vCPUs (AMD EPYC).", "Our DFT code, r²SCAN DFPT Γ-point phonons with their ground state (8 atoms, 48 k-points): 14 min on 16 vCPUs (AMD EPYC).", "pydefect, finite-size charge corrections, 12 runs: 2 to 3 s each on 4 vCPUs (AMD EPYC), summing to 29 s.", "Its runs, timed or not, include those on the perfect crystal, and the semilocal search for the defect's structures."]}}